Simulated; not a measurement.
{"formula": "Co4As3P", "space_group": "Pm", "property": "plasma frequency and Fermi velocity", "method": {"name": "r²SCAN", "program": "The DFT code and BoltzTraP2 26.3.1", "known_error": "In our tests on 28 metals, its plasma frequencies missed the measured ones by 13% in the median and were mostly too high, most of all in the magnets Fe and FeSn, at 1.7 and 2.6 times the measured."}, "notes": ["BoltzTraP2 interpolated the bands from 511 irreducible k-points. The sums over the Fermi surface are at 300 K, without spin–orbit coupling. The plasma frequency is Drude's, unscreened. All electrons are taken to have one mean free path λ, which isn't calculated. Correlations that make electrons heavier are left out.", "These are the figures of the magnetic order that is given, and can change much with that order.", "The remaining notes are on the crystal's structure and ground state.", "r²SCAN puts the magnetic metals Cr, Fe and Co too low in energy beside many of their compounds, so one that has been made can seem unstable, most of all where that element is among its competing phases.", "r²SCAN can give a metal moments that are too large, or that the real one lacks, and can choose the wrong order."], "structure": {"cell": {"a": 5.175, "b": 3.402, "c": 5.79, "beta": 90.08}, "sites": [["Co", "1a", 0, 0, 0], ["Co", "1a", 0.483, 0, 0.9156], ["Co", "1b", 0.4911, 0.5, 0.4884], ["Co", "1b", 1.0008, 0.5, 0.3891], ["As", "1a", 0.1919, 0, 0.6125], ["As", "1a", 0.6914, 0, 0.2817], ["As", "1b", 0.7871, 0.5, 0.7859], ["P", "1b", 0.2888, 0.5, 0.1144]], "relaxed_in": "r²SCAN", "starting_structure": "a calculated one from the Open Quantum Materials Database"}, "values": {"plasma_frequency_eV": 3.6, "rms_fermi_velocity_1e5_m_per_s": 4.4, "resistivity_times_mean_free_path_1e-16_ohm_m2": 17.7, "lowest_plasma_frequency_eV": 3.0, "highest_plasma_frequency_eV": 4.28, "resistivity_times_mean_free_path_along_best_axis_1e-16_ohm_m2": 12.6, "resistivity_times_mean_free_path_along_worst_axis_1e-16_ohm_m2": 25.0, "spin_polarisation_of_current_percent": 26}, "ground_state": {"method": "r²SCAN", "program": "dft", "energy_above_hull_meV_per_atom": 69, "magnetic_order": "ferromagnetic"}, "notes_on_the_results": {"notes": ["The plasma frequency is 4.28 eV along b, 3.41 along c and 3.00 along a, with a root mean square of 3.60.", "The resistivity times λ is 12.6 × 10⁻¹⁶ Ω m² along b, 19.9 at 4° from the normal to the ab plane and 25.0 at 4° from a, with a harmonic mean of 17.7.", "The mean plasma frequency is 2.86 eV for the majority spin and 2.19 eV for the minority spin, which add in squares. In these sums the two spins have 0.24 and 0.08 states per eV and atom, with root-mean-square velocities of 4.05 and 5.27 × 10⁵ m/s. With one relaxation time, the current's spin polarisation is 26%, in favour of the majority spin."]}, "run_times": {"this_property": ["r²SCAN single point with band energies, 3 runs (8 atoms, 840 k-points, spin-polarised): from 39 s (bands at 200 k-points) to 52 s (bands at 511 k-points) on 16 vCPUs (AMD EPYC), summing to 2.2 min.", "BoltzTraP2, band interpolation and Boltzmann transport, 2 runs (8 atoms, 10 bands): 6 s (200 irreducible k-points) and 7 s (511 irreducible k-points) on 4 vCPUs (AMD EPYC).", "Together these used 37 vCPU-minutes."]}}